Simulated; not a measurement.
{"title": "First ligand exchange, on GaN(0001), with OH on three in four of the top Ga atoms and H₂O on the rest: WF₆ binds at O–H and loses F as HF", "sort": "first ligand exchange", "process": "Steps of this sort occur in a precursor's half-cycle of atomic layer deposition. These molecules and this surface are one of many combinations that were calculated for comparison, and need not be a working process.", "equation": "O–H* + WF₆ → O–WF₅* + HF", "notation": "A star marks what is bound to the surface.", "surface": "GaN(0001), with OH on three in four of the top Ga atoms and H₂O on the rest", "molecules": ["WF₆, tungsten hexafluoride", "HF, hydrogen fluoride"], "series": [{"series": "on several surfaces: WF₆ binds at X–H and loses F as HF", "what_changes": "the surface", "here": "GaN(0001), with OH on three in four of the top Ga atoms and H₂O on the rest"}], "method": {"slab": "The slab was cut from the bulk crystal, with 4 bilayers, and H on three in four of the back's N atoms, which fills its bands. The lowest 2 bilayers and those H are held. The top's arrangement is the lowest in DFT of several that annealing with the learned potential PET-MAD-S proposed. The cell has r²SCAN+rVV10's own lattice constants. The slab is undoped, so the field of the crystal's spontaneous polarisation isn't screened by carriers. For this record DFT relaxed all but the 57 held atoms of the slab's 132 (Ga₄₈N₄₈H₂₄O₁₂), in a periodic cell of 11.01 by 11.01 Å at 120° (1.05 nm²) that is 27.5 Å high.", "dft": "Plane-wave PAW DFT in our DFT code, with a cutoff of 570 eV (around which the plane waves fade out), a 2×2 mesh of k-points shifted from Γ by 0.5 and 0.5 of a step, Gaussian smearing of 0.01 eV and a dipole correction. Each gas is one molecule in a box, at the same cutoff. Structures were converged on r²SCAN+rVV10's own forces, to 0.03 eV/Å unless a doubt says otherwise, by our optimiser, in which a learned potential only chooses the next point. Each energy is then a single point with a search for lower electronic states, magnetic ones included. The values in HSE06-D3(BJ), rev-vdW-DF2, RPBE and ωB97M-V are such single points on r²SCAN+rVV10's structures, and not those methods' own minima or saddles. RPBE has no dispersion term, so can put a state that dispersion binds, as it does a large adsorbed molecule, far too high. The values on a finer k-mesh are single points on the same structures. VASP 6.6.1 repeated r²SCAN+rVV10's single points, with its own PAW datasets and a cutoff of 600 eV.", "search": "Paths were searched with the potential PET-MAD (PET-MAD-S 1.6, learned from r²SCAN without spin), with D3(BJ) added. From 32 choices of reacting atoms it relaxed 243 poses with the bonds half made, tried to climb from 40 of them to saddles, and drove the bonds from 20 other starts, and found 15 paths, repeats included. The choices were of these sorts: at an OH₂ bonded to one Ga, with that group's own hydrogen; at an OH bonded to one Ga, with that group's own hydrogen; at an OH₂ bonded to one Ga, with the proton of a neighbour, an OH bonded to one Ga; at an OH bonded to one Ga, with the proton of a neighbour, an OH bonded to one Ga; at an OH₂ bonded to one Ga, with the proton of a neighbour, an OH₂ bonded to one Ga; at an OH bonded to one Ga, with that group's own hydrogen, from a start that also touches an OH₂ bonded to one Ga; at an OH₂ bonded to one Ga, with that group's own hydrogen, from a start that also touches an OH bonded to one Ga. A second learned potential made 189 further searches for saddles and relaxed 200 poses of the adsorbed gas. The path that is given began as the second potential's proposal. 6 of the lowest paths were then tried in DFT. Each saddle has a negative curvature in DFT, and was followed down on both sides. A lower path, or another reaction altogether, may exist. Any barrier between the gas and the path's start wasn't searched for in DFT.", "zero_point_terms": "They are harmonic, from the vibrations of 20 atoms at and around the reacting bonds, with all the others held. Each is for r²SCAN+rVV10's own states, and needn't suit a method whose value is between others.", "warnings": "The optimiser's points go through the program's interface for dynamics, which can warn of a trajectory's energy whenever the search jumps to an unrelated structure. A real change of electronic state at a given structure shows against its single point, and is then listed as a doubt."}, "known_errors": ["This sort of step missed our check against measurements. Against 4 measured apparent activation energies, of silanes with silica's OH and of water with Al–CH₃, with zero-point terms added, r²SCAN+rVV10 was off by 0.27 eV on average (31% of their mean size), and too low in 2. On the same structures the error was 0.26 eV (30%) in HSE06-D3(BJ), 0.28 eV (33%) in rev-vdW-DF2, 0.48 eV (56%) in RPBE. Of 5 differences over 0.3 eV between those cases, r²SCAN+rVV10 had the right sign in 3, and was off by 0.45 eV (55%) on average. One reference was measured in supercritical CO₂, and one is our slope through two measured rates. No barrier of a metal precursor, or on a nitride, was checked. As a rough test of energies, one molecule's ligand exchanges in r²SCAN+rVV10 released this share of a whole cycle's measured heat, which includes the film's condensation: 72% for Al₂O₃.", "In 97 random steps of this kind, searched with one potential, a second search with twice the tries found a path more than 0.1 eV lower, or one with no barrier, in 16, where barriers averaged 0.9 eV. Three slower ones hadn't ended, and neither search can find a mechanism that wasn't among its routes.", "On our structures, mostly of non-metals, VASP's single points repeated 133 of r²SCAN+rVV10's barriers to 0.008 eV on average (1% of their mean size), and 159 reaction energies to 0.012 eV (1%). A finer k-mesh moved such values by under 0.01 eV on average (under 1%), and by 0.17 eV at most.", "Energies are electronic ones, extrapolated to no smearing, with no zero-point, thermal or entropy terms and no spin–orbit coupling. They hold for this slab and coverage, and the slab's size wasn't varied for this case."], "doubts": ["Some of these results are doubtful; see the notes after them."], "reacting_bonds": {"site_and_mechanism": "at an OH bonded to one Ga, with the proton of a neighbour, an OH bonded to one Ga", "bonds_to_form": ["H110–F135", "W133–O117"], "bonds_to_break": ["O109–H110"], "pairs_that_the_search_drew_together": ["H118–O109"], "bonds_free_to_break_or_stay": ["W133–F135", "O117–H118"]}, "outcome": "Two saddles were found on the path.", "values": [{"quantity": "barrier", "definition": "The energy of saddle 1 less that of the adsorbed complex. It's the path's largest rise from a minimum to a later saddle. The path itself starts 1.00 eV above the latter, and no barrier between those two was calculated.", "eV": null, "withheld_because": ["The barrier's saddle only leads to a minimum that has an earlier one's bonding, but for which of some like atoms is which, so the step probably needn't cross it."]}, {"quantity": "saddle's energy from the gas", "definition": "The energy of saddle 1 less that of the reactants apart. It's negative where the saddle lies below the gas's level.", "eV": null, "withheld_because": ["The barrier's saddle only leads to a minimum that has an earlier one's bonding, but for which of some like atoms is which, so the step probably needn't cross it."]}, {"quantity": "reverse barrier, out of an earlier well", "definition": "The energy of saddle 1 less that of intermediate 1. It's the largest such rise on the way back from the path's end. Intermediate 1 comes before the step's own change is complete, and from the path's end back to it the largest rise is only 0.20 eV in r²SCAN+rVV10.", "eV": null, "withheld_because": ["The barrier's saddle only leads to a minimum that has an earlier one's bonding, but for which of some like atoms is which, so the step probably needn't cross it."]}, {"quantity": "largest rise", "definition": "Each method's own largest rise from one state to a later one, between the reactants and the products, among the states that it calculated. In r²SCAN+rVV10 it's from the adsorbed complex to saddle 1.", "eV": null, "withheld_because": ["The barrier's saddle only leads to a minimum that has an earlier one's bonding, but for which of some like atoms is which, so the step probably needn't cross it."]}, {"quantity": "adsorption energy", "definition": "The energy of the adsorbed complex less that of the reactants apart. It's negative where the gas binds. The value includes a change of the surface's own, in which O113–H114, O113–H119 and O120–H130 parted. Only places near the reacting sites were searched.", "eV": {"r²SCAN+rVV10": -1.71, "HSE06-D3(BJ)": -1.71, "rev-vdW-DF2": -1.34, "RPBE": 0.09, "ωB97M-V": -1.56, "r²SCAN+rVV10 on a finer k-mesh": -1.71, "r²SCAN+rVV10 in VASP": -1.72}, "agreement": "The slab's 4 methods with dispersion agree on the sign, and span 0.37 eV, or 22% of r²SCAN+rVV10's value. RPBE, without dispersion, has the opposite sign to r²SCAN+rVV10.", "zero_point_term_to_add_eV": {"r²SCAN+rVV10": 0.04}}, {"quantity": "reaction energy", "definition": "The energy of the products apart less that of the reactants apart. It's negative where the step releases energy. The surface after was relaxed from this path's end, and may not be in its lowest form.", "eV": {"r²SCAN+rVV10": -0.72, "HSE06-D3(BJ)": -0.95, "rev-vdW-DF2": -0.58, "RPBE": 0.08, "ωB97M-V": -0.77, "r²SCAN+rVV10 on a finer k-mesh": -0.72, "r²SCAN+rVV10 in VASP": -0.73}, "agreement": "The slab's 4 methods with dispersion agree on the sign, and span 0.37 eV, or 51% of r²SCAN+rVV10's value. RPBE, without dispersion, has the opposite sign to r²SCAN+rVV10.", "zero_point_term_to_add_eV": {"r²SCAN+rVV10": -0.1}}, {"quantity": "reaction energy before anything leaves", "definition": "The energy of the path's end less that of the reactants apart.", "eV": {"r²SCAN+rVV10": -1.3, "HSE06-D3(BJ)": -1.42, "rev-vdW-DF2": -1.08, "RPBE": 0.01, "ωB97M-V": -1.11, "r²SCAN+rVV10 on a finer k-mesh": -1.3, "r²SCAN+rVV10 in VASP": -1.31}, "agreement": "The slab's 4 methods with dispersion agree on the sign, and span 0.34 eV, or 26% of r²SCAN+rVV10's value.", "zero_point_term_to_add_eV": {"r²SCAN+rVV10": -0.03}}, {"quantity": "desorption energy of what leaves", "definition": "The energy of the products apart less that of the path's end. It includes the surface's relaxation afterwards, and no barrier to it was searched for.", "eV": {"r²SCAN+rVV10": 0.57, "HSE06-D3(BJ)": 0.46, "rev-vdW-DF2": 0.51, "RPBE": 0.07, "ωB97M-V": 0.34, "r²SCAN+rVV10 on a finer k-mesh": 0.57, "r²SCAN+rVV10 in VASP": 0.58}, "agreement": "The slab's 4 methods with dispersion agree on the sign, and span 0.23 eV, or 40% of r²SCAN+rVV10's value. RPBE, without dispersion, has the same sign as r²SCAN+rVV10.", "zero_point_term_to_add_eV": {"r²SCAN+rVV10": -0.07}}], "notes": ["Where two minima follow each other on the path, the saddle between them wasn't located. They can differ in conformation or in bonding.", "A separate search over sites and conformers found no product of this equation alone that lies more than 0.05 eV below this path's.", "No rate is given, since the barrier or the vibrations that were calculated don't support one."], "states": {"about": "All of these are r²SCAN+rVV10's, unless a key names another method. An atom's number is its place in the cell, and a bonded neighbour is any atom within about 1.3 times the sum of the covalent radii, which at a saddle can be a mere contact. Energies count from the surface before the step, with any arriving gas far away. An imaginary wavenumber is from DFT's curvature along a direction that the optimiser's model gave, so its size is a lower limit. Stiff vibrations are the harmonic ones above 1300 cm⁻¹, of the atoms around the reacting bonds alone. A slab's gap and edges are those of the whole thin slab at its k-points, surface states and underside included, so they aren't the material's own. Those points omit Γ, so they can overstate even the slab's gap, and serve only to compare states. Where a molecule has no bound empty level, its LUMO is a state of its box. The dipole is the whole cell's, and is positive where its positive end is on top.", "in_order": [{"state": "the surface before the step", "is": "a minimum", "lengths_Å": {"O109–H110": 0.97, "H118–O109": 2.17, "O117–H118": 0.97}, "stiff_vibrations_per_cm": [1587, 2693, 2865, 3314, 3674, 3718], "bonded_neighbours_Å": {"O109": "H110 0.97, Ga86 1.83", "H110": "O109 0.97", "O117": "H118 0.97, Ga90 1.85", "H118": "O117 0.97"}, "bader_charges_e": {"O109": -1.27, "H110": 0.59, "O117": -1.26, "H118": 0.6}, "gap_eV": {"r²SCAN+rVV10": 3.03, "HSE06-D3(BJ)": 3.76}, "band_edges_from_the_vacuum_eV": {"r²SCAN+rVV10": {"highest_filled": -6.6, "lowest_empty": -3.56}, "HSE06-D3(BJ)": {"highest_filled": -7.2, "lowest_empty": -3.44}}, "dipole_e_Å": -1.27}, {"state": "the arriving gas", "is": "a molecule of WF₆", "lengths_Å": {"W133–F135": 1.84}, "bonded_neighbours_Å": {"W133": "F139 1.84, F138 1.84, F137 1.84, F134 1.84, F135 1.84, F136 1.84", "F135": "W133 1.84"}, "bader_charges_e": {"W133": 3.51, "F135": -0.58}, "homo_lumo_gap_eV": {"r²SCAN+rVV10": 5.94, "HSE06-D3(BJ)": 7.39}}, {"state": "the adsorbed complex", "is": "a minimum off the path, the lowest that was found with the gas whole, which may lie at another site", "energy_eV": -1.71, "lengths_Å": {"W133–F135": 1.85, "W133–O113": 1.81, "F139–H114": 1.55}, "stiff_vibrations_per_cm": [1560, 2570, 2905, 3211, 3289, 3582], "bonded_neighbours_Å": {"O113": "W133 1.81, Ga88 1.85", "H114": "O131 0.99", "W133": "O113 1.81, F135 1.85, F136 1.93, F134 1.93, F137 1.93, F139 1.95, F138 1.96", "F135": "W133 1.85", "F139": "W133 1.95"}, "bader_charges_e": {"O113": -1.15, "H114": 0.68, "W133": 3.44, "F135": -0.6, "F139": -0.67, "sum over the atoms from the gas": -0.5}, "gap_eV": {"r²SCAN+rVV10": 3.03, "HSE06-D3(BJ)": 3.76}, "dipole_e_Å": -2.13, "other_bonds_since_the_reactants": "O109–H119, O113–W133, H114–O131 and O129–H130 formed, and O113–H114, O113–H119 and O120–H130 parted"}, {"state": "the path's start", "is": "a minimum", "energy_eV": -0.71, "lengths_Å": {"H110–F135": 3.41, "W133–O117": 2.1, "O109–H110": 0.97, "H118–O109": 1.53, "W133–F135": 1.87, "O117–H118": 1.02}, "other_bonds_since_the_reactants": "H114–O131 formed, and O113–H114 parted"}, {"state": "saddle 1", "is": "a saddle", "energy_eV": -0.67, "lengths_Å": {"H110–F135": 2.5, "W133–O117": 2.0, "O109–H110": 0.96, "H118–O109": 1.3, "W133–F135": 1.89, "O117–H118": 1.12}, "angles_deg": {"O109–H110–F135": 96, "W133–F135–H110": 120, "F135–W133–O117": 80, "H118–O117–W133": 105}, "imaginary_wavenumber_per_cm": 78, "stiff_vibrations_per_cm": [1328, 1443, 1647, 2367, 2737, 3799, 3818], "bonded_neighbours_Å": {"O109": "H110 0.96, Ga86 1.85", "H110": "O109 0.96", "O117": "H118 1.12, Ga90 1.91, W133 2.00", "H118": "O117 1.12", "W133": "F139 1.84, F137 1.88, F135 1.89, F134 1.89, F138 1.91, F136 1.92, O117 2.00", "F135": "W133 1.89"}, "bader_charges_e": {"O109": -1.25, "H110": 0.62, "O117": -1.25, "H118": 0.65, "W133": 3.46, "F135": -0.63}, "gap_eV": {"r²SCAN+rVV10": 2.88, "HSE06-D3(BJ)": 3.76}, "dipole_e_Å": -1.95, "other_bonds_since_the_reactants": "H114–O131 formed, and O113–H114 parted"}, {"state": "intermediate 1", "is": "a minimum", "energy_eV": -1.72, "lengths_Å": {"H110–F135": 3.13, "W133–O117": 1.82, "O109–H110": 1.04, "H118–O109": 1.0, "W133–F135": 1.98, "O117–H118": 2.95}, "stiff_vibrations_per_cm": [1361, 1393, 1563, 2374, 2483, 2638, 3028, 3598], "bonded_neighbours_Å": {"O109": "H118 1.00, H110 1.04, Ga86 1.89", "H110": "O109 1.04", "O117": "W133 1.82, Ga90 1.84", "H118": "O109 1.00", "W133": "O117 1.82, F139 1.85, F138 1.92, F134 1.93, F136 1.93, F137 1.94, F135 1.98", "F135": "W133 1.98"}, "bader_charges_e": {"O109": -1.32, "H110": 0.67, "O117": -1.16, "H118": 0.7, "W133": 3.44, "F135": -0.69}, "gap_eV": {"r²SCAN+rVV10": 3.03, "HSE06-D3(BJ)": 3.76}, "dipole_e_Å": -2.17, "other_bonds_since_the_reactants": "H114–O131 formed, and O113–H114 parted"}, {"state": "intermediate 2", "is": "a minimum", "energy_eV": -1.7, "lengths_Å": {"H110–F135": 1.49, "W133–O117": 1.82, "O109–H110": 1.0, "H118–O109": 1.05, "W133–F135": 1.98, "O117–H118": 4.55}, "other_bonds_since_the_reactants": "H114–O131 formed, and O113–H114 parted"}, {"state": "saddle 2", "is": "a saddle", "energy_eV": -1.09, "lengths_Å": {"H110–F135": 1.09, "W133–O117": 1.81, "O109–H110": 1.24, "H118–O109": 1.0, "W133–F135": 2.92, "O117–H118": 4.57}, "angles_deg": {"O109–H110–F135": 176, "W133–F135–H110": 99, "F135–W133–O117": 83, "H118–O117–W133": 89}, "imaginary_wavenumber_per_cm": 111, "stiff_vibrations_per_cm": [1312, 1487, 1562, 2793, 2880, 3049, 3703], "bonded_neighbours_Å": {"O109": "H118 1.00, H110 1.24, Ga86 1.85", "H110": "F135 1.09, O109 1.24", "O117": "W133 1.81, Ga90 1.90", "H118": "O109 1.00", "W133": "O117 1.81, F139 1.85, F134 1.85, F136 1.87, F137 1.87, F138 1.89", "F135": "H110 1.09"}, "bader_charges_e": {"O109": -1.29, "H110": 0.7, "O117": -1.13, "H118": 0.64, "W133": 3.42, "F135": -0.78}, "gap_eV": {"r²SCAN+rVV10": 2.99, "HSE06-D3(BJ)": 3.75}, "dipole_e_Å": -2.0, "other_bonds_since_the_reactants": "H114–O131 formed, and O113–H114 parted"}, {"state": "the path's end", "is": "a minimum", "energy_eV": -1.3, "lengths_Å": {"H110–F135": 1.07, "W133–O117": 1.81, "O109–H110": 1.28, "H118–O109": 1.0, "W133–F135": 3.86, "O117–H118": 4.56}, "stiff_vibrations_per_cm": [1373, 1504, 1659, 2466, 2903, 3161, 3683], "bonded_neighbours_Å": {"O109": "H118 1.00, Ga86 1.86", "H110": "F135 1.07", "O117": "W133 1.81, Ga90 1.89", "H118": "O109 1.00", "W133": "O117 1.81, F137 1.85, F134 1.85, F136 1.86, F139 1.86, F138 1.88", "F135": "H110 1.07"}, "bader_charges_e": {"O109": -1.28, "H110": 0.7, "O117": -1.13, "H118": 0.63, "W133": 3.43, "F135": -0.77}, "gap_eV": {"r²SCAN+rVV10": 2.8, "HSE06-D3(BJ)": 3.76}, "dipole_e_Å": -2.03, "other_bonds_since_the_reactants": "H114–O131 formed, and O113–H114 parted"}, {"state": "the surface after the step", "is": "a minimum", "lengths_Å": {"W133–O117": 1.79, "H118–O109": 0.97, "O117–H118": 4.08}, "stiff_vibrations_per_cm": [1324, 1414, 2449, 2835, 3717, 3803], "bonded_neighbours_Å": {"O109": "H118 0.97, Ga86 1.81", "O117": "W133 1.79, Ga90 1.90", "H118": "O109 0.97", "W133": "O117 1.79, F136 1.85, F137 1.86, F134 1.87, F139 1.87, F138 1.88"}, "bader_charges_e": {"O109": -1.25, "O117": -1.1, "H118": 0.59, "W133": 3.43}, "gap_eV": {"r²SCAN+rVV10": 2.52, "HSE06-D3(BJ)": 3.47}, "band_edges_from_the_vacuum_eV": {"r²SCAN+rVV10": {"highest_filled": -7.49, "lowest_empty": -4.97}, "HSE06-D3(BJ)": {"highest_filled": -8.13, "lowest_empty": -4.66}}, "dipole_e_Å": -1.79, "other_bonds_since_the_reactants": "H114–O131 formed, and O113–H114 parted"}, {"state": "the leaving gas", "is": "a molecule of HF", "lengths_Å": {"H110–F135": 0.92}, "stiff_vibrations_per_cm": [4092], "bonded_neighbours_Å": {"H110": "F135 0.92", "F135": "H110 0.92"}, "bader_charges_e": {"H110": 0.72, "F135": -0.72}, "homo_lumo_gap_eV": {"r²SCAN+rVV10": 9.74, "HSE06-D3(BJ)": 10.74}}]}, "structures": {"about": "Positions in Å of the reacting groups and the atoms that hold them, with the vacuum along +z. The slab is periodic in its plane, so two bonded atoms may be printed a cell apart. The minima and saddles are r²SCAN+rVV10's.", "the path's start": "Ga86 -0.92 7.91 15.34; Ga90 -0.93 11.10 15.44; O109 -0.86 8.12 17.15; H110 -0.87 7.30 17.66; O117 -0.90 10.65 17.30; H118 -0.86 9.63 17.38; W133 -1.09 11.31 19.28; F134 -1.67 12.70 18.16; F135 -2.37 9.94 19.22; F136 0.05 9.80 19.35; F137 -2.52 12.09 20.21; F138 0.51 12.26 19.00; F139 -0.48 11.37 21.02", "saddle 1": "Ga86 -0.92 7.91 15.32; Ga90 -0.93 11.09 15.42; O109 -0.71 8.19 17.14; H110 -1.14 7.62 17.78; O117 -0.94 10.59 17.26; H118 -0.86 9.47 17.29; W133 -1.05 11.16 19.18; F134 -1.62 12.69 18.22; F135 -1.87 9.47 19.29; F136 0.42 9.93 19.25; F137 -2.79 11.53 19.79; F138 0.49 12.28 19.06; F139 -0.70 11.33 20.98", "saddle 2": "Ga86 -0.91 7.91 15.37; Ga90 -0.92 11.13 15.39; O109 -0.79 7.65 17.20; H110 -1.54 8.18 18.03; O117 -0.94 11.23 17.28; H118 -0.81 6.67 17.36; W133 -0.91 11.22 19.09; F134 -1.32 13.00 19.43; F135 -2.25 8.65 18.71; F136 0.13 9.66 19.02; F137 -2.78 11.09 19.08; F138 0.79 11.99 19.28; F139 -1.09 10.74 20.87", "the path's end": "Ga86 -0.91 7.92 15.38; Ga90 -0.92 11.14 15.40; O109 -0.77 7.71 17.22; H110 -1.76 7.90 18.00; O117 -0.96 11.28 17.29; H118 -0.65 6.74 17.36; W133 -0.96 11.38 19.09; F134 -1.81 13.02 19.21; F135 -2.65 7.94 18.61; F136 -0.04 9.76 19.20; F137 -2.63 10.59 19.26; F138 0.66 12.32 19.15; F139 -0.86 11.36 20.96"}, "notes_on_the_results": {"doubts": ["The path's start lies 1.00 eV above the adsorbed complex. No path up to it was converged, so a higher saddle may lie there. Or a much easier way may start from that complex.", "By the adsorbed complex, O113–H114, O113–H119 and O120–H130 parted too. The equation doesn't show that, and the energies include it.", "By the path's start, H114–O131 formed too. The equation doesn't show that, and the energies include it."]}, "run_times": ["search for the step's paths with the learned potential PET-MAD and D3(BJ) (139 atoms): 10,110 s on 16 vCPUs (AMD EPYC).", "first guesses at the step's saddles with the learned potential PET-MAD and D3(BJ) (139 atoms): 620 s on 16 vCPUs (AMD EPYC).", "searches for saddles and their ends with a learned potential, and not DFT, 3 runs (139 atoms): 55 to 636 s each on one shared H100.", "relaxations with a learned potential, and not DFT, 2 runs (137 to 139 atoms): 32 to 51 s each on one shared H100.", "checks of the proposed structures with the learned potential PET-MAD and D3(BJ), 2 runs (139 atoms): 37 to 807 s each on 8 vCPUs (AMD EPYC, Intel Xeon).", "r²SCAN+rVV10 relaxation in our DFT code, with the learned potential PET-MAD choosing the steps, 11 runs (132 to 139 atoms): 104 to 572 s each on 16 vCPUs (AMD EPYC, Intel Xeon).", "r²SCAN+rVV10 single point in our DFT code, with a search for lower electronic states, 17 runs (132 to 139 atoms): 100 to 622 s each on 16 vCPUs (AMD EPYC, AMD EPYC 9755, Intel Xeon, Intel Xeon 6975P-C).", "r²SCAN+rVV10 relaxation of a molecule in our DFT code, with the learned potential PET-MAD choosing the steps, 2 runs (2 to 7 atoms): 16 to 19 s each on 8 vCPUs (AMD EPYC, Intel Xeon).", "r²SCAN+rVV10 single point of a molecule in our DFT code, with a search for lower electronic states, 4 runs (2 to 7 atoms): 26 to 48 s each on 8 vCPUs (AMD EPYC, Intel Xeon).", "r²SCAN+rVV10 search for saddles and their ends in our DFT code, with the learned potential PET-MAD choosing the steps, 3 runs (139 atoms): 4,075 to 17,086 s each on 16 vCPUs (Intel Xeon).", "search for the lowest product with the learned potential PET-MAD and D3(BJ) (139 atoms): 983 s on 16 vCPUs (AMD EPYC).", "relaxations with the learned potential PET-MAD and D3(BJ) (137 atoms): 261 s on 16 vCPUs (AMD EPYC).", "rev-vdW-DF2 single point of a molecule in our DFT code, with a search for lower electronic states, 2 runs (2 to 7 atoms): 14 to 19 s each on 8 vCPUs (AMD EPYC, Intel Xeon).", "RPBE single point of a molecule in our DFT code, with a search for lower electronic states, 2 runs (2 to 7 atoms): 11 to 12 s each on 8 vCPUs (AMD EPYC, Intel Xeon).", "HSE06-D3(BJ) single point of a molecule in our DFT code, with a search for lower electronic states (7 atoms): 12 s on one H200.", "ωB97M-V single point of a molecule in our DFT code, with a search for lower electronic states (7 atoms): 14 s on one H200.", "HSE06-D3(BJ) single point of a molecule in our DFT code, with a search for lower electronic states (2 atoms): 19 s on 8 vCPUs (Intel Xeon).", "ωB97M-V single point of a molecule in our DFT code, with a search for lower electronic states (2 atoms): 44 s on 8 vCPUs (Intel Xeon).", "rev-vdW-DF2 single point in our DFT code, with a search for lower electronic states (132 atoms): 169 s on 16 vCPUs (AMD EPYC 9755).", "RPBE single point in our DFT code, with a search for lower electronic states (132 atoms): 187 s on 16 vCPUs (Intel Xeon).", "HSE06-D3(BJ) single point in our DFT code, with a search for lower electronic states (132 atoms): 27 s on one H100.", "ωB97M-V single point in our DFT code, with a search for lower electronic states (132 atoms): 71 s on one H100.", "r²SCAN+rVV10 single point in our DFT code, with a search for lower electronic states (132 atoms): 347 s on 32 vCPUs (Intel Xeon).", "rev-vdW-DF2 single points on 6 structures in our DFT code, with a search for lower electronic states (139 atoms): 1,517 s on 16 vCPUs (Intel Xeon Platinum 8488C).", "RPBE single points on 6 structures in our DFT code, with a search for lower electronic states (139 atoms): 1,090 s on 16 vCPUs (AMD EPYC 9755).", "HSE06-D3(BJ) single points on 6 structures in our DFT code, with a search for lower electronic states (139 atoms): 162 s on one H100.", "ωB97M-V single points on 6 structures in our DFT code, with a search for lower electronic states (139 atoms): 371 s on one H100.", "r²SCAN+rVV10 single points on 6 structures in our DFT code, with a search for lower electronic states (139 atoms): 2,172 s on 32 vCPUs (Intel Xeon).", "r²SCAN+rVV10 force constants by finite differences in our DFT code, 7 runs (132 to 139 atoms): 1,190 to 3,034 s each on 16 vCPUs (AMD EPYC, Intel Xeon).", "r²SCAN+rVV10 force constants by finite differences in our DFT code, 2 runs (2 to 7 atoms): 38 to 131 s each on 8 vCPUs (AMD EPYC, Intel Xeon)."]}